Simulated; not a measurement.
{"formula": "Nb2SnC", "space_group": "P6_3/mmc", "property": "the elastic constants, and the bulk, shear and Young's moduli", "method": {"name": "small strains, starting from the crystal as relaxed in RPBE", "program": "our DFT code", "run_in": "RPBE", "as_run": ["Our DFT code strained the relaxed crystal, in RPBE."], "in_general": "The cell is strained slightly along each independent direction, its atoms are relaxed, and the elastic constants are read from the stresses, in the ground state's own method and magnetic order. The moduli are Hill's means for a dense polycrystal at 0 K. They say how a perfect crystal gives at first, and nothing of when it yields or breaks. Our DFT code, VASP or ABINIT gives the forces and stresses, and our own scripts fit the constants to them. Outside our DFT code they also relax the atoms, and they correct VASP's stress for its cutoff."}, "notes": ["Our DFT code strained the relaxed crystal, in RPBE."], "values": {"bulk_modulus_in_GPa": 153, "shear_modulus_in_GPa": 78, "Young's_modulus_in_GPa": 199}, "structure": {"cell": {"a": 3.281, "c": 14}, "sites": [["Nb", "4f", "1/3", "2/3", 0.5817], ["Sn", "2c", "1/3", "2/3", 0.25], ["C", "2a", 0, 0, 0]], "relaxed_in": "RPBE", "starting_structure": "a calculated one from the Materials Project"}, "notes_on_the_results": {"notes": ["Elastic constants in GPa (atoms relaxed under strains of about 2%, x along a and y in the plane of a and b): C₁₁ = 247, C₁₂ = 92.4, C₁₃ = 115, C₃₃ = 239, C₄₄ = 89.0.", "A polycrystal, by Hill's mean: bulk modulus 153 GPa, shear modulus 77.7 GPa, Young's modulus 199 GPa, Poisson's ratio 0.28."]}, "run_times": {"this_calculation": ["Our DFT code, RPBE relaxation in a fixed cell for the elastic constants, 4 runs (8 atoms, 2,205 k-points): from 7 s (3 steps) to 33 s (5 steps) on 16 vCPUs (AMD EPYC), summing to 80 s."]}}